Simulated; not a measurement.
{"formula": "MoTeSe", "space_group": "P6_3mc", "property": "refractive index and optical absorption", "method": {"name": "r²SCAN+rVV10 by independent particles, moved to HSE06's gap, without excitons, local fields, phonons or spin–orbit coupling", "program": "dft", "known_error": "In our tests on 54 crystals with direct gaps over 1.2 eV, it missed the refractive index measured below the gap by 3% on average, while Abbe numbers were about a quarter too high, and absorption near the edge was often only half the measured."}, "notes": ["Local fields would lower the index and the absorption most for light polarised perpendicular to its layers. In our tests on four layered semiconductors, that index less the one within the layers was 0.2 to 0.6 too high, so a large birefringence may be half the real one, and a small one many times too small or of the wrong sign. If p, d or f levels of Te form a band edge, spin–orbit coupling mixes them, which can shrink the spread between polarisations.", "The onsets share the error of HSE06's gap. In our tests on 150 semiconductors to which it gave 1 to 4 eV, HSE06 missed the measured gap by 0.3 eV on average, and was up to about 1 eV too narrow in ionic ones.", "The remaining notes are on the crystal's structure and ground state.", "Without spin–orbit coupling, a narrow gap in r²SCAN+rVV10 of a compound of Sb, Te, Hg or Tl can be too wide as well as too narrow."], "caution": "Some of these results are doubtful; see the notes after them.", "structure": {"cell": {"a": 3.422, "c": 13.589}, "sites": [["Mo", "2b", "1/3", "2/3", 0], ["Te", "2b", "1/3", "2/3", 0.3635], ["Se", "2b", "1/3", "2/3", 0.6179]], "relaxed_in": "r²SCAN+rVV10", "starting_structure": "a calculated one from the Open Quantum Materials Database"}, "values": {"refractive_index_at_long_wavelengths": 3.78, "electronic_permittivity": 14.3, "refractive_index_at_589_nm": 4.84, "refractive_index_at_589_nm_by_polarisation": {"across c": 5.26, "along c": 3.94}, "birefringence_at_long_wavelengths": 0.795, "birefringence_at_589_nm": 1.317, "abbe_number": null, "onset_of_direct_absorption_at_1_per_μm_eV": 1.63, "onset_above_band_gap_eV": 0.48, "onset_of_direct_absorption_at_10_per_μm_eV": 1.77, "direct_absorption_at_589_nm_per_μm": 23, "efficiency_of_an_ideal_solar_cell_0.5_μm_thick_by_direct_absorption_percent": 18.9}, "ground_state": {"method": "r²SCAN+rVV10", "program": "dft", "energy_above_hull_meV_per_atom": 24, "magnetic_order": "none"}, "notes_on_the_results": {"notes": ["Every transition is moved up by 0.32 eV, which makes the least direct gap 1.63 eV, as in HSE06. The band gap in HSE06 is 1.15 eV, and without phonons nothing is absorbed between the two.", "The transition across r²SCAN+rVV10's least direct gap, at K, is allowed: its Kane energy 2|p|²/m is 1.63 eV, as a mean over polarisations (2.4 across c and 0.00 along c). That is summed over the 2 transitions within about 0.03 eV of the lowest.", "Some polarisation reaches 1 per μm at 1.63 eV, and at 2.05 eV all of them do, a spread of 0.42 eV. By axis, it is first reached at 1.63 eV across c and 2.05 eV along c.", "Up to 9 eV, the mean ε₂, smoothed by 0.1 eV, has peaks of 20 at 3.2 eV, 17 at 4.0 eV and 18 at 5.0 eV.", "Light of 589 nm lies above the direct gap, so the index there is the real part of a complex one, which we haven't tested and which can change fast with the wavelength. The mean index doesn't rise from 656 nm to 486, where it is 4.68 and 4.32, so it has no Abbe number.", "Sunlight (AM1.5G) offers 42.6 mA/cm² above the band gap of 1.15 eV, of which a film 500 nm thick on a mirror, with no reflection at its front, absorbs 24.5 by direct transitions. With only the radiative loss of a perfect absorber with that gap, a film's efficiency would be 18.9%. With so indirect a gap a real film also absorbs with a phonon's help, as silicon does, and could be far more efficient.", "Spin–orbit coupling, which is left out, narrows the least direct gap by 0.13 eV, and may move the onsets by as much."]}, "run_times": {"this_property": ["HSE06 single point with band energies (6 atoms, 128 k-points, bands at 4 k-points): 30 s on 16 vCPUs (AMD EPYC).", "HSE06 single point (6 atoms, 128 k-points): 22 s on 16 vCPUs (AMD EPYC).", "r²SCAN+rVV10 single point with independent-particle optics (6 atoms, 300 k-points, 83 bands, k·p interpolation between the k-points): 38 s on 4 vCPUs (AMD EPYC).", "r²SCAN+rVV10 single point with independent-particle optics (6 atoms, 300 k-points, 1 k-point for the optics, 20 empty bands): 18 s on 4 vCPUs (AMD EPYC).", "Together these used 18 vCPU-minutes."]}}